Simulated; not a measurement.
{"formula": "CsMoP2O7", "space_group": "P2_1/c", "property": "electric field gradients and quadrupole couplings", "method": {"name": "r²SCAN+U (U = 2.7 eV on Mo)", "program": "dft", "known_error": "In our tests on 74 crystals, none a known magnet or with a U, 83 quadrupole couplings lay typically 10% from the measured ones, but small ones can be far off, and in four salts with nearly degenerate d orbitals Fe's Mössbauer splittings were mostly 1.6 to 3 times too large."}, "notes": ["The gradients are for atoms at rest. Vzz is the tensor's principal value of largest size. A coupling is the size of eQVzz/h, for the isotope's tabulated quadrupole moment Q (Stone, IAEA, INDC(NDS)-0833, 2021). A site's number counts its element's sites in the structure's order.", "The gradients are those of the magnetic state, whose order, uneven filling of the orbitals or slight distortion can give a site a gradient or an asymmetry that the structure's symmetry forbids. Where it makes a site's atoms differ, the largest is given. An NQR line leaves out the hyperfine field of that order, which would split it.", "The remaining notes are on the crystal's structure and ground state.", "The gap in r²SCAN+U may be too narrow, but a U on Mo or W can also open a gap in a crystal that is really a metal.", "r²SCAN+U can choose the wrong magnetic order, or give one to a crystal that really has none."], "values": {"sites": {"Cs": {"Vzz_1e21_V_per_m2": -8.49, "asymmetry": 0.68, "isotope": "133Cs", "quadrupole_coupling_size_MHz": 0.704, "highest_NQR_line_MHz": 0.144}, "Mo": {"Vzz_1e21_V_per_m2": -1.07, "asymmetry": 0.36, "isotope": "95Mo", "quadrupole_coupling_size_MHz": 0.568, "highest_NQR_line_MHz": 0.166}, "P1": {"Vzz_1e21_V_per_m2": 4.94, "asymmetry": 0.12}, "P2": {"Vzz_1e21_V_per_m2": 5.31, "asymmetry": 0.09}, "O1": {"Vzz_1e21_V_per_m2": 9.8, "asymmetry": 0.24, "Vzz_axis": "towards a neighbouring P", "isotope": "17O", "quadrupole_coupling_size_MHz": 6.07, "highest_NQR_line_MHz": 1.8}, "O2": {"Vzz_1e21_V_per_m2": 9.46, "asymmetry": 0.35, "Vzz_axis": "towards a neighbouring P", "isotope": "17O", "quadrupole_coupling_size_MHz": 5.86, "highest_NQR_line_MHz": 1.72}, "O3": {"Vzz_1e21_V_per_m2": 10.6, "asymmetry": 0.15, "Vzz_axis": "towards a neighbouring P", "isotope": "17O", "quadrupole_coupling_size_MHz": 6.58, "highest_NQR_line_MHz": 1.97}, "O4": {"Vzz_1e21_V_per_m2": 12.9, "asymmetry": 0.5, "Vzz_axis": "at 27° to its shortest bond (to P)", "isotope": "17O", "quadrupole_coupling_size_MHz": 8.0, "highest_NQR_line_MHz": 2.29}, "O5": {"Vzz_1e21_V_per_m2": 10.5, "asymmetry": 0.11, "Vzz_axis": "towards a neighbouring P", "isotope": "17O", "quadrupole_coupling_size_MHz": 6.48, "highest_NQR_line_MHz": 1.94}, "O6": {"Vzz_1e21_V_per_m2": 9.98, "asymmetry": 0.24, "Vzz_axis": "towards a neighbouring P", "isotope": "17O", "quadrupole_coupling_size_MHz": 6.18, "highest_NQR_line_MHz": 1.83}, "O7": {"Vzz_1e21_V_per_m2": 9.7, "asymmetry": 0.35, "Vzz_axis": "towards a neighbouring P", "isotope": "17O", "quadrupole_coupling_size_MHz": 6.0, "highest_NQR_line_MHz": 1.76}}}, "structure": {"cell": {"a": 7.749, "b": 10.435, "c": 8.549, "beta": 104.76}, "sites": [["Cs", "4e", 0.1955, 0.1923, 0.0483], ["Mo", "4e", 0.2378, 0.6008, 0.2581], ["P", "4e", 0.1293, 0.5977, 0.8284], ["P", "4e", 0.4284, 0.6306, 0.6864], ["O", "4e", 0.0035, 0.0036, 0.7723], ["O", "4e", 0.0853, 0.7324, 0.7598], ["O", "4e", 0.144, 0.5895, 0.0062], ["O", "4e", 0.3217, 0.5594, 0.8022], ["O", "4e", 0.3229, 0.6028, 0.5155], ["O", "4e", 0.3858, 0.0734, 0.767], ["O", "4e", 0.4414, 0.7276, 0.2311]], "relaxed_in": "r²SCAN+U (U = 2.7 eV on Mo)", "starting_structure": "a calculated one from the Materials Project"}, "ground_state": {"method": "r²SCAN+U", "program": "dft", "energy_above_hull_meV_per_atom": 0, "magnetic_order": "antiferromagnetic"}, "notes_on_the_results": {"notes": ["By Löwdin's projections, O3's p orbital along the axis of Vzz holds 1.54 electrons, and the two across it 1.79 each on average; O4's p orbital along the axis of Vzz holds 1.48 electrons, and the two across it 1.80 each on average; O5's p orbital along the axis of Vzz holds 1.54 electrons, and the two across it 1.79 each on average. These counts move charge from anions to cations, so they compare only between sites with like neighbours, and to about 0.03 electron. In our tests such counts followed large changes of a gradient, but not always those of about 10%.", "The remaining notes are on the crystal's structure and ground state.", "One compound that might be among its lowest competing phases, Cs₃Mo₅O₄(P₂O₇)₃ (from the Materials Project, space group P31c, with 78 atoms in its primitive cell), went uncalculated, so the energy above the hull may be too low."]}, "run_times": {"this_property": ["r²SCAN+U single point with electric field gradients (44 atoms, 72 k-points, spin-polarised): 2.8 min on 16 vCPUs (AMD EPYC).", "r²SCAN+U single point (44 atoms, 72 k-points, spin-polarised): 2.8 min on 16 vCPUs (AMD EPYC).", "Together these used 89 vCPU-minutes."]}}